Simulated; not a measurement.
{"material": "amorphous SiO₂/largely crystalline HfO₂ with an oxide layer of 75% Ga and 25% Ge", "family": "dipole layers between amorphous silica and largely crystalline hafnia", "design": {"dopant": "Ge", "codopant": "Ga", "share": 75}, "added_cations_1e14_per_cm2": {"Ga": 5.44, "Ge": 1.81}, "method": "Learned potentials made this structure. NEP89 quenched the two films, and PET-MAD relaxed them, and then, with every mass set to 25 u, melted the middle of the stack at 5000 K, held it at 3200 K for 4.5 ps, cooled it to 1400 K in 9 ps and then to 100 K, and relaxed it. r²SCAN at 500 eV (PAW, Γ point, dipole correction) then relaxed it for up to 12 steps, towards 0.12 eV/Å. Atoms tagged 0 stayed where the potentials put them, and those tagged 2 moved as one body. The undoped stacks' and crystalline oxides' values were calculated beforehand in the DFT code, with the same PAW files. A threshold shift is the vacuum step of a blank, which is the same stack with a layer of HfO₂, less this stack's.", "check_against_measurements": "This method missed its check: for six elements, differences between mean shifts were 0.32 V off, where 0.25 was allowed and predicting no change gives 0.44. That supports a large change's direction, and not its size. The other quantities are unchecked. No measured shift was compared for Ga. No measured shift was compared for Ge.", "limits": "There is no silicon channel, gate metal or fixed charge, and the layer was put at the interface by hand. The potentials have no explicit long-range electrostatics. PET-MAD's energies favour large dipoles more than r²SCAN's do, so it probably exaggerates differences between layers. The slab's free faces can set its gap. The melt's height is fixed by an assumed volume for each oxide, which the added thickness mostly repeats.", "note": "This is one small glass. Its step scatters from glass to glass by 0.6 to 1.2 V, depending on the layer, so only the mean of many is a prediction. A state's shares are as the DFT code divides it among the atoms, and another division would give other shares.", "zero_of_the_shifts": "The blank only adds HfO₂ to HfO₂, which should shift nothing, yet its vacuum step lies 0.26 ± 0.05 V from that of the stack with no layer, for an unknown cause. So the zero of these shifts is unsure by about that much, and those from the blank were mostly more negative than the measured ones.", "threshold_shift_of_all_cells_V": {"mean": 0.175, "standard_error": 0.072, "cells": 128, "mean_from_the_stack_with_no_layer": 0.44}, "r2SCAN": {"vacuum_step_hafnia_less_silica_eV": -2.869, "slab_gap_eV": 3.187, "highest_filled_state_shares": {"O": 0.95, "Si": 0.03, "Hf": 0.02, "Ga": 0.0, "Ge": 0.0}, "lowest_empty_state_shares": {"O": 0.4, "Si": 0.0, "Hf": 0.59, "Ga": 0.0, "Ge": 0.0}, "threshold_shift_V": 1.194, "largest_force_left_eV_per_angstrom": 0.116, "dopants": {"Ga": {"effective_coordination_number": 3.86, "oxygen_bond_angstrom": 1.854, "share_of_its_oxygens_on_Si": 0.2, "share_of_its_oxygens_on_Hf": 0.8}, "Ge": {"effective_coordination_number": 3.95, "oxygen_bond_angstrom": 1.767, "share_of_its_oxygens_on_Si": 0.12, "share_of_its_oxygens_on_Hf": 0.75}}, "Si_O_Si_bridges": 42, "oxygens_on_one_Si": 13, "O_O_bonds": 0}, "structure_from_the_learned_potentials": {"cell_angstrom": [10.5, 10.5, 29.0], "elements": "O O O Si O O O Si Si Si O O O O Si O O O O O O O O O O Si Si O O O Si Si O Si O O Si O O O Si Si Si O Si O O Si O O O O O O O O Si O Si O O Si Si O Si O Si Si O Si O O O Hf O O Hf O O Hf O O O Hf O O Hf Hf Hf O O Hf Hf O O O Hf Hf O O O O O O O Hf O Hf Hf Hf O O O O O O O Hf O O Hf O O Hf O Hf O O O Hf Hf O Hf O O O O O O O O Hf Hf O O Ga Ga Ge O Ga O Ga O O O Ge O Ga O O O O O Ga O", "tags": "100111011010110110000010100110101110001000001010011100100010110000110111221221111112122221112211212222122111121212221111221121111111212112222121111111111111111111111", "positions_angstrom": [[8.889, 6.412, 11.598], [8.244, 7.063, 5.33], [1.873, 1.411, 7.15], [9.981, 5.671, 12.526], [0.096, 6.818, 13.491], [2.453, 6.386, 10.333], [1.326, 9.439, 7.419], [7.376, 6.333, 11.08], [9.796, 2.518, 9.82], [7.905, 9.722, 8.626], [7.112, 2.587, 12.228], [9.821, 8.393, 6.608], [6.677, 7.776, 11.377], [6.11, 8.161, 16.749], [4.308, 3.884, 6.539], [0.738, 0.78, 12.615], [5.478, 3.365, 10.412], [9.495, 9.501, 8.955], [7.973, 9.884, 5.415], [5.726, 4.216, 5.815], [7.394, 2.097, 5.683], [3.8, 10.243, 7.644], [1.976, 3.093, 12.744], [7.485, 3.846, 7.732], [7.435, 5.957, 9.487], [7.238, 3.66, 6.119], [0.405, 1.994, 6.899], [0.734, 2.44, 10.536], [6.559, 5.209, 11.896], [1.698, 5.361, 7.886], [4.534, 4.316, 19.437], [2.68, 9.256, 8.266], [2.982, 1.093, 11.435], [3.178, 9.964, 11.319], [8.827, 1.493, 10.674], [7.784, 0.582, 7.745], [1.443, 4.853, 6.355], [3.001, 4.612, 5.844], [0.645, 5.069, 11.576], [8.394, 4.509, 5.34], [8.338, 4.94, 8.59], [3.43, 1.327, 7.539], [1.965, 6.646, 8.825], [0.536, 7.417, 8.882], [6.32, 9.342, 11.19], [4.382, 4.26, 8.143], [9.174, 4.026, 9.675], [0.031, 8.687, 8.011], [7.431, 8.528, 7.587], [2.495, 9.571, 9.878], [7.311, 1.291, 18.353], [2.927, 5.638, 12.838], [0.649, 3.451, 6.262], [0.347, 5.81, 5.552], [6.813, 9.81, 9.745], [4.195, 2.248, 6.452], [9.213, 5.822, 5.867], [9.158, 5.789, 7.494], [5.995, 3.69, 11.918], [9.852, 1.128, 6.019], [3.005, 4.0, 10.533], [1.567, 1.868, 11.778], [8.248, 0.815, 6.191], [3.086, 7.684, 8.206], [8.273, 8.459, 6.172], [10.147, 2.132, 8.294], [2.248, 5.172, 11.411], [4.137, 3.408, 9.528], [3.798, 1.894, 9.011], [8.007, 1.27, 12.089], [8.574, 3.453, 18.458], [4.747, 9.581, 11.298], [9.27, 1.052, 21.394], [5.346, 9.889, 22.095], [10.444, 9.608, 14.901], [4.072, 2.746, 23.292], [5.545, 6.209, 21.782], [0.414, 2.634, 19.778], [9.654, 7.946, 20.93], [1.147, 4.464, 19.081], [7.091, 4.858, 15.934], [0.799, 4.02, 17.268], [6.068, 4.296, 18.559], [2.966, 7.772, 23.038], [5.171, 9.712, 14.827], [1.178, 4.422, 21.599], [5.439, 2.676, 21.752], [7.9, 1.009, 22.93], [0.508, 6.418, 21.582], [8.8, 1.152, 13.481], [0.853, 1.622, 15.23], [6.971, 3.111, 17.081], [2.726, 4.425, 22.901], [3.526, 9.726, 23.487], [8.919, 3.828, 21.093], [7.416, 6.68, 20.799], [0.107, 2.62, 21.859], [1.228, 10.168, 17.672], [6.145, 8.157, 22.584], [6.994, 5.997, 23.279], [3.932, 4.329, 21.256], [6.46, 4.395, 21.375], [4.75, 2.626, 19.68], [8.86, 9.53, 22.892], [1.271, 8.367, 22.129], [10.432, 7.513, 15.289], [7.985, 6.456, 18.148], [6.59, 9.896, 18.102], [7.879, 4.978, 19.6], [8.121, 7.631, 22.453], [5.615, 2.189, 15.959], [9.268, 2.679, 23.412], [7.69, 10.421, 16.136], [1.595, 2.755, 23.464], [1.696, 6.18, 23.343], [1.25, 0.763, 21.924], [1.977, 6.976, 15.439], [3.922, 8.161, 16.164], [4.438, 6.537, 15.113], [3.116, 4.357, 18.671], [10.357, 9.859, 21.33], [3.999, 7.799, 21.38], [1.811, 6.436, 19.956], [3.844, 0.78, 19.129], [6.283, 0.066, 23.67], [1.66, 10.425, 14.131], [0.133, 8.317, 17.406], [2.449, 1.506, 17.621], [9.556, 5.909, 16.027], [9.408, 7.698, 18.859], [9.359, 0.95, 15.312], [4.688, 0.07, 17.296], [8.032, 4.323, 22.777], [2.835, 4.036, 15.211], [6.563, 0.948, 21.365], [9.954, 5.732, 19.644], [8.093, 7.728, 15.038], [6.793, 2.762, 23.26], [9.424, 6.055, 22.789], [3.949, 0.95, 21.416], [4.151, 6.037, 23.301], [9.255, 1.567, 19.022], [2.825, 1.145, 23.063], [2.389, 9.98, 19.267], [4.957, 3.584, 13.126], [7.383, 6.614, 16.399], [3.434, 7.186, 19.621], [4.723, 0.752, 15.635], [3.399, 1.268, 14.595], [6.909, 9.089, 15.17], [2.429, 9.603, 16.022], [3.444, 2.973, 13.757], [10.298, 10.14, 19.415], [7.973, 9.004, 19.06], [8.586, 2.778, 15.818], [2.962, 5.754, 14.591], [4.863, 5.975, 19.771], [1.751, 2.776, 16.374], [2.592, 9.346, 12.714], [10.103, 0.953, 17.372], [7.135, 10.359, 12.17], [9.3, 4.487, 13.4], [5.294, 9.923, 19.698], [8.823, 4.488, 15.116], [3.529, 7.775, 17.967]]}, "structure_after_r2SCAN": {"cell_angstrom": [10.5, 10.5, 29.0], "elements": "O O O Si O O O Si Si Si O O O O Si O O O O O O O O O O Si Si O O O Si Si O Si O O Si O O O Si Si Si O Si O O Si O O O O O O O O Si O Si O O Si Si O Si O Si Si O Si O O O Hf O O Hf O O Hf O O O Hf O O Hf Hf Hf O O Hf Hf O O O Hf Hf O O O O O O O Hf O Hf Hf Hf O O O O O O O Hf O O Hf O O Hf O Hf O O O Hf Hf O Hf O O O O O O O O Hf Hf O O Ga Ga Ge O Ga O Ga O O O Ge O Ga O O O O O Ga O", "tags": "100111011010110110000010100110101110001000001010011100100010110000110111221221111112122221112211212222122111121212221111221121111111212112222121111111111111111111111", "positions_angstrom": [[8.953, 6.44, 11.552], [8.244, 7.063, 5.33], [1.873, 1.411, 7.15], [10.073, 5.696, 12.44], [0.227, 6.839, 13.384], [2.522, 6.39, 10.305], [1.326, 9.439, 7.419], [7.427, 6.339, 11.064], [9.797, 2.518, 9.807], [7.905, 9.722, 8.626], [7.14, 2.556, 12.222], [9.821, 8.393, 6.608], [6.714, 7.768, 11.4], [6.315, 8.169, 16.623], [4.308, 3.884, 6.539], [0.785, 0.705, 12.581], [5.542, 3.363, 10.369], [9.495, 9.501, 8.955], [7.973, 9.884, 5.415], [5.726, 4.216, 5.815], [7.394, 2.097, 5.683], [3.8, 10.243, 7.644], [1.974, 3.048, 12.75], [7.485, 3.846, 7.732], [7.443, 5.972, 9.478], [7.238, 3.66, 6.119], [0.405, 1.994, 6.899], [0.732, 2.428, 10.538], [6.656, 5.192, 11.889], [1.698, 5.361, 7.886], [4.733, 4.326, 19.283], [2.68, 9.256, 8.266], [3.013, 1.078, 11.444], [3.226, 9.951, 11.28], [8.834, 1.472, 10.642], [7.784, 0.582, 7.745], [1.443, 4.853, 6.355], [3.001, 4.612, 5.844], [0.716, 5.063, 11.493], [8.394, 4.509, 5.34], [8.338, 4.94, 8.59], [3.43, 1.327, 7.539], [1.965, 6.646, 8.825], [0.536, 7.417, 8.882], [6.358, 9.33, 11.195], [4.382, 4.26, 8.143], [9.169, 4.026, 9.685], [0.031, 8.687, 8.011], [7.431, 8.528, 7.587], [2.499, 9.576, 9.874], [7.518, 1.288, 18.211], [3.009, 5.61, 12.782], [0.649, 3.451, 6.262], [0.347, 5.81, 5.552], [6.842, 9.815, 9.763], [4.195, 2.248, 6.452], [9.213, 5.822, 5.867], [9.158, 5.789, 7.494], [6.065, 3.688, 11.87], [9.852, 1.128, 6.019], [3.059, 3.973, 10.534], [1.573, 1.838, 11.76], [8.248, 0.815, 6.191], [3.086, 7.684, 8.206], [8.273, 8.459, 6.172], [10.147, 2.132, 8.294], [2.317, 5.174, 11.359], [4.18, 3.396, 9.511], [3.798, 1.894, 9.011], [8.042, 1.25, 12.059], [8.761, 3.452, 18.34], [4.792, 9.591, 11.262], [9.491, 1.067, 21.252], [5.568, 9.903, 21.953], [10.617, 9.605, 14.856], [4.294, 2.761, 23.15], [5.767, 6.224, 21.64], [0.617, 2.647, 19.644], [9.874, 7.964, 20.792], [1.331, 4.477, 18.94], [7.293, 4.861, 15.835], [0.95, 4.018, 17.145], [6.267, 4.299, 18.428], [3.187, 7.786, 22.897], [5.344, 9.687, 14.716], [1.399, 4.437, 21.457], [5.661, 2.69, 21.61], [8.121, 1.024, 22.788], [0.729, 6.433, 21.44], [8.883, 1.138, 13.417], [1.029, 1.622, 15.142], [7.149, 3.1, 16.943], [2.947, 4.44, 22.76], [3.748, 9.741, 23.345], [9.14, 3.848, 20.963], [7.642, 6.692, 20.664], [0.328, 2.635, 21.717], [1.42, 10.156, 17.556], [6.366, 8.172, 22.442], [7.216, 6.011, 23.137], [4.153, 4.344, 21.114], [6.681, 4.409, 21.233], [4.943, 2.636, 19.538], [9.081, 9.545, 22.75], [1.492, 8.381, 21.987], [10.637, 7.513, 15.184], [8.156, 6.483, 18.034], [6.789, 9.887, 17.966], [8.081, 4.976, 19.443], [8.342, 7.645, 22.312], [5.824, 2.17, 15.801], [9.49, 2.694, 23.27], [7.867, 10.416, 16.017], [1.816, 2.77, 23.322], [1.917, 6.195, 23.201], [1.471, 0.778, 21.782], [2.166, 6.962, 15.333], [4.118, 8.147, 16.019], [4.634, 6.493, 15.016], [3.304, 4.374, 18.537], [10.578, 9.874, 21.188], [4.22, 7.814, 21.238], [2.021, 6.466, 19.828], [4.035, 0.777, 18.994], [6.504, 0.081, 23.528], [1.822, 10.406, 14.052], [0.335, 8.314, 17.312], [2.633, 1.517, 17.529], [9.738, 5.938, 15.954], [9.602, 7.702, 18.736], [9.54, 0.942, 15.207], [4.884, 0.088, 17.171], [8.253, 4.337, 22.635], [3.003, 4.01, 15.152], [6.784, 0.962, 21.223], [10.161, 5.742, 19.5], [8.279, 7.734, 14.91], [7.014, 2.776, 23.118], [9.646, 6.07, 22.648], [4.17, 0.964, 21.274], [4.372, 6.052, 23.159], [9.448, 1.564, 18.889], [3.046, 1.16, 22.921], [2.605, 9.957, 19.138], [4.996, 3.611, 13.049], [7.585, 6.621, 16.267], [3.65, 7.197, 19.477], [4.913, 0.744, 15.5], [3.564, 1.238, 14.493], [7.1, 9.093, 15.025], [2.621, 9.591, 15.926], [3.507, 2.937, 13.65], [10.52, 10.153, 19.289], [8.195, 9.043, 18.926], [8.787, 2.774, 15.735], [3.149, 5.716, 14.516], [5.074, 5.98, 19.634], [1.932, 2.777, 16.274], [2.691, 9.282, 12.67], [10.292, 0.944, 17.261], [7.174, 10.335, 12.189], [9.431, 4.503, 13.328], [5.504, 9.929, 19.573], [9.039, 4.488, 15.055], [3.757, 7.772, 17.822]]}, "run_times": ["melt and quench of 2 cells with the learned potential PET-MAD, 64 runs (165 atoms): 2,608 to 5,691 s each on 4 vCPUs (AMD EPYC, Intel Xeon).", "r²SCAN relaxation, 128 runs (165 atoms): 103 to 816 s each on 16 vCPUs (AMD EPYC, Intel Xeon).", "HSE06 single point, 4 runs (165 atoms): 396 to 759 s each on 16 vCPUs (AMD EPYC)."]}